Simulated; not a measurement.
{"formula": "CsICl4", "space_group": "C2/c", "property": "Bader charges", "method": {"name": "r²SCAN+rVV10, with Bader's analysis of the density", "program": "our DFT code", "known_error": "In our tests on over 100 crystals, our DFT code's and VASP's mean charges of an element differed by 0.01 e in the median, and by about 0.3 e at most, in perchlorates, where our DFT code's match a calculation with all the electrons."}, "notes": ["A Bader charge is not an oxidation state: in a salt it's usually smaller, and in an alloy it also counts how the atoms share the space.", "Our own script averages the atoms' charges, and gives any maximum of the density on a bond between two like atoms of a non-metal or metalloid to those atoms.", "The values leave out spin–orbit coupling.", "The remaining notes are on the crystal's structure and ground state.", "The gap of a halide in r²SCAN+rVV10 is typically 25 to 35% too narrow, by our tests."], "values": {"mean_charges_e": {"Cs": 0.88, "I": 1.15, "Cl": -0.51}, "mean_basin_volumes_Å3": {"Cs": 37.1, "I": 28.8, "Cl": 32.3}}, "structure": {"cell": {"a": 12.577, "b": 5.881, "c": 10.687, "beta": 97.01}, "sites": [["Cs", "4e", 0, 0.2502, 0.25], ["I", "4c", 0.25, 0.25, 0], ["Cl", "8f", 0.0523, 0.2478, 0.9251], ["Cl", "8f", 0.2238, 0.0772, 0.6464]], "relaxed_in": "r²SCAN+rVV10", "starting_structure": "a calculated one from the Alexandria database"}, "ground_state": {"method": "r²SCAN+rVV10", "program": "our DFT code", "energy_above_hull_meV_per_atom": 0, "magnetic_order": "none"}, "run_times": {"this_property": ["Our DFT code, r²SCAN+rVV10 single point with Bader charges (12 atoms, 108 k-points): 18 s on 16 vCPUs (Intel Xeon)."]}}